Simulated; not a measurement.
{"formula": "LaN", "space_group": "Fm-3m", "property": "elastic stiffness", "method": {"name": "r²SCAN, from the stresses under strains of about 1% with the atoms relaxed, at 0 K", "program": "dft", "known_error": "In our tests of r²SCAN on semiconductors and insulators without moments, the bulk modulus was typically 6% from the measured one (167 crystals), and the shear modulus 4%, mostly too high (57)."}, "notes": ["The constants are the independent ones, in Voigt's notation.", "The first three moduli are a polycrystal's, as Hill's means of Reuss's and Voigt's bounds, and they give the sound speeds and the Debye temperature. The hydrostatic bulk modulus is a single crystal's, in the limit of zero pressure. The minimum conductivity is Cahill's estimate of what vibrations alone would carry in the same solid fully disordered, at high temperature, and isn't the crystal's.", "An elastically stable crystal can still have unstable vibrations.", "The remaining notes are on the crystal's structure and ground state.", "A real form can lie above another if it is made at high pressure or temperature. DFT can also misrank two forms, as r²SCAN puts rutile above anatase, and hcp Co above bcc."], "caution": "The crystal's structure or ground state is in some doubt; see the notes after the results.", "structure": {"cell": {"a": 5.305}, "sites": [["La", "4a", 0, 0, 0], ["N", "4b", 0.5, 0.5, 0.5]], "relaxed_in": "r²SCAN", "starting_structure": "a measured one from the Crystallography Open Database"}, "values": {"bulk_modulus_GPa": 132, "shear_modulus_GPa": 71.9, "young_modulus_GPa": 183, "poisson_ratio": 0.27, "elastically_stable": true, "elastic_constants_GPa": {"C11": 223, "C12": 86.0, "C44": 74.3}, "density_g_per_cm3": 6.8, "hydrostatic_bulk_modulus_GPa": 132, "bulk_modulus_bounds_GPa": [132, 132], "shear_modulus_bounds_GPa": [71.9, 72.0], "universal_anisotropy_index": 0.01, "bulk_over_shear_modulus": 1.83, "young_moduli_along_x_y_z_GPa": [175, 175, 175], "linear_compressibilities_along_x_y_z_per_TPa": [2.53, 2.53, 2.53], "longitudinal_sound_speed_km_per_s": 5.78, "transverse_sound_speed_km_per_s": 3.25, "mean_sound_speed_km_per_s": 3.62, "debye_temperature_K": 406, "minimum_lattice_thermal_conductivity_W_per_m_K": 0.97}, "measured": ["The measured bulk modulus is 135 GPa, at 300 K, by high-pressure x-ray diffraction, on a powder (Schneider et al., Journal of Applied Physics, 2012).", "A bulk modulus that is fitted to volumes under pressure depends on how fast the fit lets it rise with pressure, and can be off by several per cent. At room temperature it also tends to lie below its value at 0 K.", "Measured: Debye temperature 300 K (calorimetric).", "Measured: Debye temperature 300 K (B1, calorimetric, computed per mole of metal atoms only, low-temperature specific heat).", "Measured: bulk modulus 135.5 GPa (powder, high-pressure XRD).", "Measured: density 6.85 g/cm³ (cubic, theoretical (fully dense) density).", "Measured: density 6.73 g/cm³."], "ground_state": {"method": "r²SCAN", "program": "dft", "energy_above_hull_meV_per_atom": 12, "magnetic_order": "none"}, "notes_on_the_results": {"notes": ["The remaining notes are on the crystal's structure and ground state.", "The crystal lies 12 meV per atom above another structure of this formula, one from our own calculations in space group I4mm.", "In r²SCAN, a gap as narrow as this crystal's is often half the real one, or less."]}, "run_times": {"this_property": ["r²SCAN relaxation in a fixed cell for the elastic constants, 2 runs (2 atoms, 22×22×22 k-mesh, 1 step): 6 to 8 s each on 16 vCPUs (AMD EPYC)."]}}